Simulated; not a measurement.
{"formula": "TiMnGe", "space_group": "P-62m", "property": "relaxed structure and formation energy", "method": {"name": "r²SCAN", "program": "dft", "known_error": "On magnetic metals in our tests, it missed measured formation enthalpies by 0.08 eV per atom and volumes by 2% on average. Its competing phases and elements may have used one too. Put on one zero, their energies agreed within 0.13 meV per atom in nine of ten, but about one magnetic run in fifty ended in another state."}, "notes": ["A learned potential took the relaxation's first steps, and DFT finished it. No distortion of lower symmetry was looked for, except any that an order of spins or orbitals brings, so the crystal may be unstable against one.", "The hull is built from a list of measured and predicted phases of these elements, in the same method. Most of those were relaxed by a learned potential and then loosely by DFT, which in a few left the potential's cell as it was.", "In our tests the cohesive energies of 22 transition metals missed by 0.4 eV per atom on average, and a compound carries its elements' errors in proportion.", "The states at the Fermi level are averaged over about 0.1 eV.", "A label such as Ge1 counts that element's sites, in the structure's order.", "The formation energy is relative to ω-Ti (lower in r²SCAN than its usual form), antiferromagnetic δ-Mn (lower in r²SCAN than its usual form) and diamond Ge.", "r²SCAN can give a metal moments that are too large, or that the real one lacks, and can choose the wrong order.", "r²SCAN's large moments on Mn made several metals' volumes over 5% too large in our tests."], "caution": "Some of these results are doubtful; see the notes after them.", "values": {"formation_energy_eV_per_atom": -0.582, "energy_above_hull_meV_per_atom": 0, "cohesive_energy_eV_per_atom": 4.51, "band_gap_eV": 0.0, "states_at_fermi_level_per_eV_per_atom": 0.36, "unenhanced_sommerfeld_coefficient_mJ_per_K2_per_mol_of_atoms": 0.84, "density_g_per_cm3": 6.36, "volume_Å3_per_atom": 15.26, "magnetic_order": "ferrimagnetic", "kind_of_order_is_decided_in_this_method": true, "net_moment_μB_per_formula_unit": 2.58, "dimensions_of_bonding": 3, "is_polar": false, "nearest_neighbours_Å": {"Mn–Ge": 2.47, "Ti–Ge": 2.69}, "neighbours": {"Ti": "5 Ge (4 at 2.69 and 1 at 2.74 Å), 6 Mn (2 at 2.85 and 4 at 3.00 Å) and 4 Ti at 3.46 Å", "Mn": "4 Ge (2 at 2.47 and 2 at 2.51 Å), 6 Ti (2 at 2.85 and 4 at 3.00 Å) and 2 Mn at 2.91 Å", "Ge1": "6 Mn at 2.47 Å and 3 Ti at 2.74 Å", "Ge2": "3 Mn at 2.51 Å and 6 Ti at 2.69 Å"}, "shortest_distances_of_other_pairs_Å": {"Ge–Ge": 3.62}, "lowest_mixture_of_other_formulas": [{"formula": "Ti5Ge4", "space_group": "Pnma", "share_of_atoms": 0.45, "formation_energy_eV_per_atom": -0.737, "structure_is_from": "the Materials Project"}, {"formula": "Mn4Ge", "space_group": "I4/m", "share_of_atoms": 0.417, "formation_energy_eV_per_atom": -0.132, "structure_is_from": "our own calculations"}, {"formula": "Ti5Ge3", "space_group": "P6_3/mcm", "share_of_atoms": 0.133, "formation_energy_eV_per_atom": -0.75, "structure_is_from": "the Materials Project"}], "energy_above_that_mixture_meV_per_atom": -95}, "structure": {"cell": {"a": 6.623, "c": 3.615}, "sites": [["Ti", "3f", 0.4134, 0, 0], ["Mn", "3g", 0.7464, 0, 0.5], ["Ge", "1a", 0, 0, 0], ["Ge", "2d", "1/3", "2/3", 0.5]], "relaxed_in": "r²SCAN", "before_relaxation": {"source": "a calculated one from the Materials Project", "space_group": "Ima2", "cell": {"a": 7.296, "b": 11.078, "c": 6.434}, "sites": [["Ti", "4b", 0.25, 0.0009, 0], ["Ti", "4b", 0.25, 0.2287, 0.3482], ["Ti", "4b", 0.25, 0.6976, 0.8898], ["Mn", "4a", 0, 0, 0.3454], ["Mn", "8c", 0.0402, 0.6211, 0.2021], ["Ge", "4b", 0.25, 0.0364, 0.5931], ["Ge", "8c", 0.0052, 0.6666, 0.5805]]}}, "notes_on_the_results": {"notes": ["The crystal's relaxation moved far from the starting structure.", "The crystal's relaxation began in space group Ima2 with 18 atoms in the primitive cell, and ended within 0.03 Å of the higher symmetry of space group P-62m.", "Learned potentials relaxed some other structures of this formula and put them higher, and DFT didn't calculate them, so one may still be lower. The nearest is in space group Pnma, and is estimated to lie about 25 meV per atom higher.", "The relaxed crystal is itself among the listed phases, one built by analogy with a form of TiCoGe."]}, "run_times": {"relaxation_and_ground_state": ["r²SCAN single point (18 atoms, 32 k-points, spin-polarised): 75 s on 4 vCPUs (AMD EPYC).", "r²SCAN single point (18 atoms, 180 k-points, spin-polarised, light settings): 53 s on 16 vCPUs (AMD EPYC).", "r²SCAN relaxation, 6 runs (spin-polarised): from 43 s (18 atoms, 144 k-points, 4 steps) to 3.1 min (36 atoms, 192 k-points, 2 steps) on 16 vCPUs (AMD EPYC), summing to 10 min.", "r²SCAN single point, 15 runs (spin-polarised): from 24 s (18 atoms, 180 k-points, light settings) to 3.2 min (72 atoms, 48 k-points, light settings) on 16 vCPUs (AMD EPYC), summing to 12 min.", "r²SCAN single point with band energies (9 atoms, 720 k-points, bands at 266 k-points, spin-polarised): 40 s on 16 vCPUs (AMD EPYC).", "Together these used 6.4 vCPU-hours."]}}